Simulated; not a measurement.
{"formula": "C13H18Cl2FeN4O", "space_group": "P1", "property": "Bader charges", "method": {"name": "r²SCAN+rVV10, with Bader's analysis of the density", "program": "our DFT code", "known_error": "In our tests on over 100 crystals, our DFT code's and VASP's mean charges of an element differed by 0.01 e in the median, and by about 0.3 e at most, in perchlorates, where our DFT code's match a calculation with all the electrons."}, "notes": ["Sites are numbered by element in the order of the structure's list, and are given only where an element's atoms differ by 0.05 e or more.", "A Bader charge is not an oxidation state: in a salt it's usually smaller, and in an alloy it also counts how the atoms share the space.", "Our own script averages the atoms' charges, and gives any maximum of the density on a bond between two like atoms of a non-metal or metalloid to those atoms.", "The remaining notes are on the crystal's structure and ground state.", "Without a U, the gap in r²SCAN+rVV10 of a compound with moments on an open d shell can be several times too narrow.", "r²SCAN+rVV10 can choose the wrong magnetic order, or give one to a crystal that really has none."], "caution": "The crystal's structure or ground state is in some doubt; see the notes after the results.", "structure": {"cell": {"a": 6.877, "b": 7.389, "c": 8.976, "alpha": 113.81, "beta": 92.17, "gamma": 108.24}, "sites": [["N", "1a", 0, 0, 0], ["N", "1a", 0.0146, 0.209, 0.33], ["N", "1a", 0.3272, 0.7999, 0.0446], ["N", "1a", 0.4802, 0.6246, 0.3233], ["H", "1a", 0.0116, 0.5009, 0.7292], ["H", "1a", 0.064, 0.4818, 0.2884], ["H", "1a", 0.0933, 0.1908, 0.5507], ["H", "1a", 0.1617, 0.8856, 0.8191], ["H", "1a", 0.1943, 0.7308, 0.5631], ["H", "1a", 0.3253, 0.5831, 0.609], ["H", "1a", 0.3403, 0.346, 0.9299], ["H", "1a", 0.3985, 0.4077, 0.7612], ["H", "1a", 0.4402, 0.7561, 0.3745], ["H", "1a", 0.6175, 0.639, 0.2811], ["H", "1a", 0.596, 0.5128, 0.9404], ["H", "1a", 0.5948, 0.1504, 0.967], ["H", "1a", 0.6443, 0.0255, 0.6718], ["H", "1a", 0.7113, -0.0059, 0.2246], ["H", "1a", 0.7382, 0.2508, 0.2533], ["H", "1a", 0.821, 0.11, 0.4811], ["H", "1a", 0.8518, 0.4784, 0.559], ["H", "1a", 0.937, 0.8892, 0.5957], ["Fe", "1a", 0.177, 0.9855, 0.2019], ["C", "1a", 0.0314, 0.9391, 0.8439], ["C", "1a", 0.1476, 0.4265, 0.3573], ["C", "1a", 0.1807, 0.5716, 0.544], ["C", "1a", 0.3494, 0.4341, 0.2943], ["C", "1a", 0.3719, 0.653, 0.9761], ["C", "1a", 0.43, 0.4702, 0.8963], ["C", "1a", 0.7158, 0.087, 0.9264], ["C", "1a", 0.7451, 0.0181, 0.7636], ["C", "1a", 0.8157, 0.1348, 0.217], ["C", "1a", 0.8455, 0.074, 0.0415], ["C", "1a", 0.9067, 0.9426, 0.7211], ["C", "1a", 0.9735, 0.2256, 0.496], ["C", "1a", 0.9915, 0.454, 0.596], ["O", "1a", 0.3894, 0.2704, 0.2174], ["Cl", "1a", 0.3913, 0.0595, 0.4642], ["Cl", "1a", 0.9083, 0.6804, 0.1859]], "relaxed_in": "r²SCAN+rVV10", "starting_structure": "a measured one from the Crystallography Open Database"}, "values": {"mean_charges_e": {"N": -1.29, "H": 0.12, "Fe": 1.43, "C": 0.34, "O": -1.26, "Cl": -0.74}, "charges_of_unlike_sites_e": {"N1": -1.35, "N2": -1.06, "N3": -1.39, "N4": -1.35, "H1": 0.02, "H2": 0.1, "H3": 0.05, "H4": 0.07, "H5": 0.04, "H6": 0.0, "H7": 0.1, "H8": 0.12, "H9": 0.49, "H10": 0.48, "H11": 0.14, "H12": 0.09, "H13": 0.1, "H14": 0.07, "H15": 0.07, "H16": 0.04, "H17": 0.02, "H18": 0.09, "C1": 0.53, "C2": 0.27, "C3": 0.0, "C4": 1.53, "C5": 0.96, "C6": 0.05, "C7": -0.02, "C8": -0.04, "C9": 0.32, "C10": 0.53, "C11": -0.03, "C12": 0.29, "C13": 0.01}, "mean_basin_volumes_Å3": {"N": 14.4, "H": 5.9, "Fe": 10.0, "C": 9.3, "O": 15.9, "Cl": 33.1}}, "ground_state": {"method": "r²SCAN+rVV10", "program": "our DFT code", "energy_above_hull_meV_per_atom": 175, "magnetic_order": "ferromagnetic", "kind_of_order_is_decided_in_this_method": false}, "notes_on_the_results": {"notes": ["The basins leave out 3% of the cell, where the density is under 0.001 electrons per bohr³.", "The remaining notes are on the crystal's structure and ground state.", "The magnetic order is undecided, since the lowest states are too close to rank with confidence."]}, "run_times": {"this_property": ["Our DFT code, r²SCAN+rVV10 single point with Bader charges (39 atoms, 120 k-points, spin-polarised): 3.3 min on 16 vCPUs (AMD EPYC)."]}}